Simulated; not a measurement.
{"formula": "Y3Ga2", "space_group": "P4/mbm", "property": "Bader charges", "method": {"name": "r²SCAN, with Bader's analysis of the density", "program": "our DFT code", "known_error": "In our tests on over 100 crystals, our DFT code's and VASP's mean charges of an element differed by 0.01 e in the median, and by about 0.3 e at most, in perchlorates, where our DFT code's match a calculation with all the electrons."}, "notes": ["Sites are numbered by element in the order of the structure's list, and are given only where an element's atoms differ by 0.05 e or more.", "A Bader charge is not an oxidation state: in a salt it's usually smaller, and in an alloy it also counts how the atoms share the space.", "Our own script averages the atoms' charges, and gives any maximum of the density on a bond between two like atoms of a non-metal or metalloid to those atoms.", "Electrons between the atoms, as in an electride, count as an atom's unless the density has a maximum there."], "caution": "The crystal's structure or ground state is in some doubt; see the notes after the results.", "values": {"mean_charges_e": {"Y": 1.27, "Ga": -1.9}, "charges_of_unlike_sites_e": {"Y1": 0.95, "Y2": 1.43}, "mean_basin_volumes_Å3": {"Y": 20.7, "Ga": 32.4}}, "structure": {"cell": {"a": 7.697, "c": 4.287}, "sites": [["Y", "2a", 0, 0, 0], ["Y", "4h", 0.1752, 0.6752, 0.5], ["Ga", "4g", 0.3814, 0.8814, 0]], "relaxed_in": "r²SCAN", "starting_structure": "a calculated one from the Alexandria database"}, "ground_state": {"method": "r²SCAN", "program": "our DFT code", "energy_above_hull_meV_per_atom": 30, "magnetic_order": "none"}, "notes_on_the_results": {"notes": ["The remaining notes are on the crystal's structure and ground state.", "The crystal lies 30 meV per atom above another structure of this formula, one from the Materials Project in space group I4/mcm."]}, "run_times": {"this_property": ["Our DFT code, r²SCAN single point with Bader charges (10 atoms, 350 k-points): 40 s on 4 vCPUs (Intel Xeon)."]}}